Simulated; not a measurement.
{"formula": "ScRhIrSi2", "space_group": "I-4m2", "property": "relaxed structure and formation energy", "method": {"name": "r²SCAN", "program": "dft", "known_error": "On alloys and other crystals with few anions or none in our tests, it missed measured formation enthalpies by 0.05 eV per atom and volumes by 1.5% on average. Its competing phases and elements may have used any of our builds. Put on one zero, their energies agreed within 0.13 meV per atom in nine of ten, but about one magnetic run in fifty ended in another state."}, "notes": ["A learned potential took the relaxation's first steps, and DFT finished it. No distortion of lower symmetry was looked for, except any that an order of spins or orbitals brings, so the crystal may be unstable against one.", "The values with spin–orbit coupling rest on a further run, with no atom moved. All the others leave it out.", "The hull is built from a list of measured and predicted phases of these elements, in the same method. Most of those were relaxed by a learned potential and then loosely by DFT, which in a few left the potential's cell as it was.", "In our tests the cohesive energies of 22 transition metals missed by 0.4 eV per atom on average, and a compound carries its elements' errors in proportion.", "The states at the Fermi level are averaged over about 0.1 eV.", "The formation energy is relative to hcp Sc (ferromagnetic in r²SCAN, unlike the real metal; the moments lower that metal by about 40 meV per Sc atom), fcc Rh, fcc Ir and diamond Si.", "Our list of phases has no other structure of this formula, so none was compared."], "structure": {"cell": {"a": 3.987, "c": 9.75}, "sites": [["Sc", "2a", 0, 0, 0], ["Rh", "2c", 0, 0.5, 0.25], ["Ir", "2d", 0, 0.5, 0.75], ["Si", "4e", 0, 0, 0.3803]], "relaxed_in": "r²SCAN", "before_relaxation": {"source": "a calculated one from the Open Quantum Materials Database", "space_group": "I-4m2", "cell": {"a": 4.015, "c": 9.771}, "sites": [["Sc", "2a", 0, 0, 0], ["Rh", "2c", 0, 0.5, 0.25], ["Ir", "2d", 0, 0.5, 0.75], ["Si", "4e", 0, 0, 0.3809]]}}, "values": {"formation_energy_eV_per_atom": -1.079, "energy_above_hull_meV_per_atom": 0, "cohesive_energy_eV_per_atom": 6.26, "band_gap_eV": 0.0, "states_at_fermi_level_per_eV_per_atom": 0.4, "unenhanced_sommerfeld_coefficient_mJ_per_K2_per_mol_of_atoms": 0.94, "density_g_per_cm3": 8.49, "volume_Å3_per_atom": 15.5, "magnetic_order": "none", "formation_energy_with_spin_orbit_eV_per_atom": -1.069, "band_gap_with_spin_orbit_eV": 0.0, "states_at_fermi_level_with_spin_orbit_per_eV_per_atom": 0.4, "dimensions_of_bonding": 3, "is_polar": false, "nearest_neighbours_Å": {"Si–Si": 2.33, "Ir–Si": 2.36, "Rh–Si": 2.36, "Sc–Si": 3.05}, "neighbours": {"Sc": "8 Si at 3.05 Å, 4 Rh at 3.15 Å and 4 Ir at 3.15 Å", "Rh": "4 Si at 2.36 Å, 4 Ir at 2.82 Å and 4 Sc at 3.15 Å [distorted cuboctahedron]", "Ir": "4 Si at 2.36 Å, 4 Rh at 2.82 Å and 4 Sc at 3.15 Å [distorted cuboctahedron]", "Si": "1 Si at 2.33 Å, 2 Rh at 2.36 Å, 2 Ir at 2.36 Å and 4 Sc at 3.05 Å"}, "shortest_distances_of_other_pairs_Å": {"Sc–Sc": 3.99, "Rh–Rh": 3.99, "Ir–Ir": 3.99}, "lowest_mixture_of_other_formulas": [{"formula": "ScIrSi", "space_group": "Pnma", "share_of_atoms": 0.6, "formation_energy_eV_per_atom": -1.234, "structure_is_from": "the Materials Project"}, {"formula": "RhSi", "space_group": "Pnma", "share_of_atoms": 0.4, "formation_energy_eV_per_atom": -0.846, "structure_is_from": "the Materials Project"}], "energy_above_that_mixture_meV_per_atom": 0}, "notes_on_the_results": {"notes": ["No lower state came from starting with parallel or opposed spins."]}, "run_times": {"relaxation_and_ground_state": ["The learned potential PET-MAD, first guess at the structure, which DFT may not use (5 atoms): 9 s on 4 vCPUs (AMD EPYC).", "r²SCAN single point, 10 runs: from 4 s (5 atoms, 400 k-points, light settings) to 17 s (10 atoms, 256 k-points, spin-polarised, light settings) on 4 vCPUs (AMD EPYC), summing to 87 s.", "r²SCAN single point (10 atoms, 256 k-points, spin-polarised, light settings): 13 s on 16 vCPUs (AMD EPYC).", "r²SCAN relaxation, 2 runs (5 atoms): 13 s (512 k-points, 6 steps) and 19 s (1,125 k-points, 5 steps) on 4 vCPUs (AMD EPYC).", "r²SCAN single point with band energies (5 atoms, 576 k-points, bands at 284 k-points): 16 s on 4 vCPUs (AMD EPYC).", "r²SCAN single point with density of states (5 atoms, 243 k-points, 1,944-point k-mesh for the density of states): 8 s on 4 vCPUs (AMD EPYC).", "r²SCAN+SOC single point with density of states (5 atoms, 243 k-points, 1,944-point k-mesh for the density of states): 14 s on 16 vCPUs (AMD EPYC).", "Together these used 17 vCPU-minutes."]}}